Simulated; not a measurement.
{"formula": "Mg12In6Al", "space_group": "R-3", "property": "plasma frequency and Fermi velocity", "method": {"name": "r²SCAN", "program": "The DFT code and BoltzTraP2 26.3.1", "known_error": "In our tests on 28 metals, its plasma frequencies missed the measured ones by 13% in the median and were mostly too high, most of all in the magnets Fe and FeSn, at 1.7 and 2.6 times the measured."}, "notes": ["BoltzTraP2 interpolated the bands from 4692 irreducible k-points. The sums over the Fermi surface are at 300 K, without spin–orbit coupling. The plasma frequency is Drude's, unscreened. All electrons are taken to have one mean free path λ, which isn't calculated. Correlations that make electrons heavier are left out."], "structure": {"cell": {"a": 12.94, "c": 9.229}, "sites": [["Mg", "18f", 0.0475, 0.2358, 0.0772], ["Mg", "18f", 0.0591, 0.2361, 0.4216], ["In", "18f", 0.0497, 0.2147, 0.7487], ["Al", "3a", 0, 0, 0]], "relaxed_in": "r²SCAN", "starting_structure": "a calculated one from the Alexandria database"}, "values": {"plasma_frequency_eV": 4.49, "rms_fermi_velocity_1e5_m_per_s": 7.1, "resistivity_times_mean_free_path_1e-16_ohm_m2": 18.7, "lowest_plasma_frequency_eV": 4.14, "highest_plasma_frequency_eV": 4.66, "resistivity_times_mean_free_path_along_best_axis_1e-16_ohm_m2": 17.7, "resistivity_times_mean_free_path_along_worst_axis_1e-16_ohm_m2": 20.9}, "ground_state": {"method": "r²SCAN", "program": "dft", "energy_above_hull_meV_per_atom": 102, "magnetic_order": "none"}, "notes_on_the_results": {"notes": ["The plasma frequency is 4.66 eV in the ab plane and 4.14 along c, with a root mean square of 4.49. On their own k-mesh, these sums have 0.36 states per eV and atom at the Fermi level.", "The resistivity times λ is 17.7 × 10⁻¹⁶ Ω m² in the ab plane and 20.9 along c, with a harmonic mean of 18.7."]}, "run_times": {"this_property": ["r²SCAN single point with band energies, 13 runs (19 atoms, 5×5×5 k-mesh): from 9 s (bands at 34 k-points) to 2.7 min (bands at 1,564 k-points) on 16 vCPUs, summing to 13 min.", "BoltzTraP2, band interpolation and Boltzmann transport, 5 runs (19 atoms, 8 bands): from 4 s (34 irreducible k-points) to 16 s (1,618 irreducible k-points) on 4 vCPUs (AMD EPYC), summing to 38 s.", "BoltzTraP2, band interpolation and Boltzmann transport (19 atoms, 8 bands, 4,692 irreducible k-points): 70 s on 32 vCPUs (AMD EPYC).", "Together these used 4.1 vCPU-hours."]}}